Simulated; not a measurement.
{"formula": "RbClO3", "space_group": "R3m", "property": "relaxed structure and ground state", "method": {"name": "r²SCAN+rVV10", "program": "dft", "in_general": "The crystal is relaxed with density functional theory in a plane-wave PAW code, using r²SCAN+rVV10, with spin. That is r²SCAN, a meta-GGA functional, with the nonlocal rVV10 term for dispersion forces. DFT starts from a learned potential's guess (PET-MAD or PET-OMat) where that lies near the starting structure, and from the starting structure too where the guess goes far. A few collinear magnetic orders are tried wherever a moment survives, and the relaxation keeps the starting symmetry unless such an order lowers it. All this is at 0 K, for perfectly ordered crystals, without zero-point energy, spin–orbit coupling or a Hubbard U."}, "values": {"volume_Å3_per_atom": 16.54, "density_g_per_cm3": 3.39, "formation_energy_eV_per_atom": -0.883, "cohesive_energy_eV_per_atom": 3.02, "band_gap_eV": 5.55, "least_direct_gap_eV": 5.55, "magnetic_order": "none"}, "structure": {"cell": {"a": 6.022, "c": 7.898}, "sites": [["Rb", "3a", 0, 0, 0], ["Cl", "3a", 0, 0, 0.4643], ["O", "9b", 0.1325, 0.8675, 0.3917]], "relaxed_in": "r²SCAN+rVV10", "starting_structure": "a measured one from the Crystallography Open Database", "before_relaxation": {"space_group": "R3m", "cell": {"a": 6.092, "c": 8.173}, "sites": [["Rb", "3a", 0, 0, 0], ["Cl", "3a", 0, 0, 0.4668], ["O", "9b", 0.1296, 0.8704, 0.3981]]}}, "measured": ["Measured at an unlisted temperature: a = 6.092 Å and c = 8.173 Å (Brunton, Materials Research Bulletin 8, 791, 1973; COD 1524107). The relaxed volume is 5.6% smaller. In the measured cell, the relaxed fractional coordinates put every atom within 0.04 Å of its measured place."], "notes_on_the_results": {"notes": ["Relaxed RbClO₃: space group R3m, 5 atoms in the primitive cell, 16.54 Å³ per atom, 3.39 g/cm³", "Neighbours: Rb has 12 O (3 at 3.02, 6 at 3.07 and 3 at 3.39 Å) [distorted RbO₁₂ cuboctahedron]. Cl has 3 O at 1.50 Å. O has 1 Cl at 1.50 Å and 4 Rb (1 at 3.02, 2 at 3.07 and 1 at 3.39 Å). The shortest Rb–Cl distance is 3.63 Å.", "Formation energy: −0.883 eV per atom, from bcc Rb (space group Im-3m), Cl₂ molecules and O₂ molecules.", "Magnetism: no moments survive from a start with parallel spins.", "Band gap (r²SCAN+rVV10): 5.55 eV, direct, at the zone-boundary point k = (0, 0, 1.5). Here k is in the reciprocal axes of the conventional cell."]}, "run_times": {"this_calculation": ["r²SCAN+rVV10 single point, 2 runs (5 atoms): 7 s (108 k-points, spin-polarised) and 7 s (500 k-points) on 4 vCPUs (Intel Xeon).", "r²SCAN+rVV10 relaxation (5 atoms, 108 k-points, 9 steps): 9 s on 4 vCPUs (Intel Xeon).", "r²SCAN+rVV10 single point with band energies, 2 runs (5 atoms, 108 k-points): 5 s (bands at 3 k-points) and 9 s (bands at 101 k-points) on 4 vCPUs (Intel Xeon).", "Together these used 2.5 vCPU-minutes."]}}